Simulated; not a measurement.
{"material": "amorphous SiO₂/largely crystalline HfO₂ with an oxide layer of 50% Be and 50% Nb", "family": "dipole layers between amorphous silica and largely crystalline hafnia", "design": {"dopant": "Nb", "codopant": "Be", "share": 50}, "added_cations_1e14_per_cm2": {"Be": 3.63, "Nb": 3.63}, "method": "Learned potentials made this structure. NEP89 quenched the two films, and PET-MAD relaxed them, and then, with every mass set to 25 u, melted the middle of the stack at 5000 K, held it at 3200 K for 4.5 ps, cooled it to 1400 K in 9 ps and then to 100 K, and relaxed it. r²SCAN at 500 eV (PAW, Γ point, dipole correction) then relaxed it for up to 12 steps, towards 0.12 eV/Å. Atoms tagged 0 stayed where the potentials put them, and those tagged 2 moved as one body. The undoped stacks' and crystalline oxides' values were calculated beforehand in the DFT code, with the same PAW files. A threshold shift is the vacuum step of a blank, which is the same stack with a layer of HfO₂, less this stack's.", "check_against_measurements": "This method missed its check: for six elements, differences between mean shifts were 0.32 V off, where 0.25 was allowed and predicting no change gives 0.44. That supports a large change's direction, and not its size. The other quantities are unchecked. No measured shift was compared for Be. No measured shift was compared for Nb.", "limits": "There is no silicon channel, gate metal or fixed charge, and the layer was put at the interface by hand. The potentials have no explicit long-range electrostatics. PET-MAD's energies favour large dipoles more than r²SCAN's do, so it probably exaggerates differences between layers. The slab's free faces can set its gap. The melt's height is fixed by an assumed volume for each oxide, which the added thickness mostly repeats.", "note": "This is one small glass. Its step scatters from glass to glass by 0.6 to 1.2 V, depending on the layer, so only the mean of many is a prediction. A state's shares are as the DFT code divides it among the atoms, and another division would give other shares.", "zero_of_the_shifts": "The blank only adds HfO₂ to HfO₂, which should shift nothing, yet its vacuum step lies 0.26 ± 0.05 V from that of the stack with no layer, for an unknown cause. So the zero of these shifts is unsure by about that much, and those from the blank were mostly more negative than the measured ones. This layer's mean shift is negative from the blank and positive from the stack with no layer, so the calculation doesn't show which way it moves a threshold.", "threshold_shift_of_all_cells_V": {"mean": -0.103, "standard_error": 0.074, "cells": 126, "mean_from_the_stack_with_no_layer": 0.166}, "r2SCAN": {"vacuum_step_hafnia_less_silica_eV": -1.095, "slab_gap_eV": 3.214, "highest_filled_state_shares": {"Si": 0.0, "O": 0.95, "Hf": 0.05, "Nb": 0.0, "Be": 0.0}, "lowest_empty_state_shares": {"Si": 0.01, "O": 0.33, "Hf": 0.02, "Nb": 0.64, "Be": 0.0}, "threshold_shift_V": -0.757, "largest_force_left_eV_per_angstrom": 0.099, "dopants": {"Be": {"effective_coordination_number": 3.08, "oxygen_bond_angstrom": 1.57, "share_of_its_oxygens_on_Si": 0.55, "share_of_its_oxygens_on_Hf": 0.55}, "Nb": {"effective_coordination_number": 4.82, "oxygen_bond_angstrom": 1.923, "share_of_its_oxygens_on_Si": 0.32, "share_of_its_oxygens_on_Hf": 0.63}}, "Si_O_Si_bridges": 39, "oxygens_on_one_Si": 18, "O_O_bonds": 0}, "structure_from_the_learned_potentials": {"cell_angstrom": [10.5, 10.5, 29.0], "elements": "Si Si Si O O O O O Si O O O O O O O O O Si O Si O O O Si O O O O O Si O Si O O Si Si O Si Si Si O O O Si O O O Si O O Si O Si Si O O O O O O O O Si O O O Si Si O Si Si Hf O O Hf Hf O Hf O O O O O O Hf O Hf O Hf Hf O O Hf Hf O O O O Hf O O Hf O O O O Hf Hf Hf O Hf O O O O O Hf O O O O O Hf O Hf Hf O Hf O O O Hf O Hf O O O O O Hf O O O Nb O O O Nb O O O O O O O O Be O O Be Be Be Nb O Nb", "tags": "1010001100100101101101001010101101011000111101100110110100011001010110001221222122211212222212121222111211211122111121211121212211112222212111211111111111111111111111", "positions_angstrom": [[5.096, 0.498, 13.324], [5.356, 6.507, 6.025], [5.569, 1.553, 9.318], [4.18, 5.397, 5.864], [1.628, 4.806, 5.793], [1.114, 8.47, 7.959], [5.152, 2.382, 10.648], [7.239, 6.249, 11.338], [8.049, 5.33, 6.237], [6.78, 2.412, 8.69], [9.688, 0.984, 16.165], [6.089, 2.103, 6.173], [2.906, 4.525, 8.088], [3.278, 3.718, 12.782], [0.042, 10.028, 6.16], [7.664, 3.168, 11.278], [4.788, 6.564, 12.424], [6.75, 5.894, 5.432], [3.301, 5.498, 9.346], [5.268, 9.858, 12.184], [1.043, 8.726, 6.367], [5.379, 8.141, 10.0], [2.514, 9.02, 5.808], [9.442, 9.755, 8.493], [0.446, 1.105, 9.712], [4.476, 9.098, 7.711], [3.611, 1.135, 13.292], [7.927, 3.803, 6.745], [9.136, 9.429, 14.298], [8.487, 1.21, 6.942], [8.869, 5.25, 15.066], [1.658, 1.93, 10.397], [0.017, 8.71, 9.117], [7.788, 5.01, 16.265], [3.513, 2.834, 6.151], [9.046, 10.046, 15.818], [9.097, 3.454, 10.587], [0.571, 7.324, 5.707], [4.574, 1.642, 6.524], [4.758, 7.742, 8.545], [6.194, 2.849, 11.821], [9.585, 1.951, 10.149], [6.08, 0.118, 9.777], [6.133, 1.744, 13.0], [0.358, 5.767, 6.146], [10.21, 4.055, 11.597], [0.623, 9.959, 10.114], [5.62, 6.753, 7.608], [9.351, 6.058, 8.671], [2.303, 5.066, 10.523], [8.945, 4.715, 9.524], [4.083, 9.208, 6.13], [4.873, 5.393, 9.973], [2.181, 7.779, 14.471], [9.804, 0.37, 7.364], [9.739, 7.359, 9.614], [4.896, 7.964, 5.406], [0.142, 5.61, 7.766], [4.504, 1.344, 8.129], [7.552, 9.01, 11.183], [5.69, 4.347, 12.288], [0.369, 1.413, 8.069], [4.37, 0.25, 5.707], [5.674, 5.746, 11.343], [9.456, 5.36, 5.41], [0.775, 8.141, 13.778], [3.315, 7.041, 8.712], [9.686, 7.949, 13.936], [6.064, 9.405, 10.825], [8.207, 6.273, 7.557], [3.06, 4.377, 6.465], [7.349, 2.369, 7.154], [1.386, 5.129, 16.216], [9.858, 5.193, 23.538], [6.361, 8.0, 23.593], [6.289, 0.899, 16.647], [1.111, 9.151, 23.162], [9.86, 10.443, 23.539], [8.108, 3.9, 23.167], [4.972, 6.684, 18.086], [1.11, 7.681, 21.772], [1.108, 5.156, 21.58], [2.858, 5.193, 23.534], [1.164, 0.887, 18.125], [1.142, 3.449, 17.608], [2.86, 1.317, 22.063], [9.614, 9.078, 19.483], [8.112, 9.15, 23.167], [6.356, 2.75, 23.594], [6.359, 1.314, 22.069], [1.109, 3.901, 23.162], [8.107, 2.429, 21.78], [9.585, 3.808, 19.084], [2.86, 6.567, 22.064], [8.155, 5.23, 19.466], [4.618, 10.406, 21.581], [6.58, 4.321, 18.52], [2.86, 8.003, 23.589], [4.615, 5.157, 21.582], [4.61, 3.901, 23.164], [4.373, 3.762, 17.589], [2.566, 5.58, 17.835], [1.218, 9.969, 19.518], [8.11, 7.68, 21.778], [2.784, 3.706, 19.624], [2.01, 7.184, 15.995], [8.109, 5.154, 21.583], [3.114, 7.649, 17.902], [1.584, 3.484, 11.569], [2.88, 2.236, 18.122], [4.612, 7.681, 21.775], [9.857, 1.315, 22.066], [9.939, 6.322, 19.961], [7.958, 6.97, 18.296], [2.567, 6.362, 13.709], [10.242, 4.446, 15.328], [8.109, 10.404, 21.584], [7.973, 10.42, 19.512], [6.359, 5.191, 23.541], [9.786, 1.082, 19.844], [6.33, 6.307, 20.047], [4.078, 9.068, 16.927], [1.108, 10.406, 21.58], [9.949, 2.026, 17.977], [9.863, 8.002, 23.59], [4.713, 10.26, 19.476], [4.613, 9.151, 23.164], [1.107, 2.43, 21.772], [1.14, 4.975, 19.315], [3.136, 9.019, 19.508], [6.322, 0.975, 20.065], [0.069, 5.967, 17.633], [6.361, 6.564, 22.067], [4.61, 2.431, 21.774], [9.859, 6.566, 22.065], [6.36, 10.441, 23.542], [2.861, 10.443, 23.532], [7.892, 1.305, 18.006], [2.858, 2.753, 23.588], [1.172, 8.223, 18.436], [4.394, 5.114, 19.333], [2.949, 1.024, 19.881], [9.86, 2.752, 23.591], [9.325, 6.843, 15.071], [2.606, 2.348, 14.354], [9.747, 8.881, 16.746], [7.485, 9.924, 16.22], [2.67, 1.684, 16.06], [9.787, 7.649, 18.139], [9.041, 7.275, 12.572], [5.176, 5.303, 15.143], [4.714, 1.04, 17.887], [5.261, 0.057, 14.91], [6.304, 2.702, 15.851], [2.81, 4.171, 15.13], [3.284, 8.898, 14.38], [1.088, 2.415, 13.384], [6.356, 7.383, 18.811], [8.16, 4.935, 13.667], [6.382, 9.033, 19.107], [8.251, 5.877, 12.558], [8.047, 7.675, 11.44], [4.165, 9.471, 15.469], [6.01, 4.326, 16.652], [2.852, 6.349, 19.988], [4.049, 5.236, 13.646]]}, "structure_after_r2SCAN": {"cell_angstrom": [10.5, 10.5, 29.0], "elements": "Si Si Si O O O O O Si O O O O O O O O O Si O Si O O O Si O O O O O Si O Si O O Si Si O Si Si Si O O O Si O O O Si O O Si O Si Si O O O O O O O O Si O O O Si Si O Si Si Hf O O Hf Hf O Hf O O O O O O Hf O Hf O Hf Hf O O Hf Hf O O O O Hf O O Hf O O O O Hf Hf Hf O Hf O O O O O Hf O O O O O Hf O Hf Hf O Hf O O O Hf O Hf O O O O O Hf O O O Nb O O O Nb O O O O O O O O Be O O Be Be Be Nb O Nb", "tags": "1010001100100101101101001010101101011000111101100110110100011001010110001221222122211212222212121222111211211122111121211121212211112222212111211111111111111111111111", "positions_angstrom": [[5.08, 0.448, 13.289], [5.356, 6.507, 6.025], [5.58, 1.529, 9.308], [4.18, 5.397, 5.864], [1.628, 4.806, 5.793], [1.114, 8.47, 7.959], [5.149, 2.328, 10.648], [7.216, 6.197, 11.294], [8.049, 5.33, 6.237], [6.78, 2.412, 8.69], [9.602, 0.902, 16.15], [6.089, 2.103, 6.173], [2.906, 4.525, 8.088], [3.285, 3.621, 12.749], [0.042, 10.028, 6.16], [7.656, 3.13, 11.264], [4.794, 6.512, 12.423], [6.75, 5.894, 5.432], [3.292, 5.497, 9.342], [5.316, 9.815, 12.16], [1.043, 8.726, 6.367], [5.375, 8.126, 9.995], [2.514, 9.02, 5.808], [9.442, 9.755, 8.493], [0.448, 1.102, 9.709], [4.476, 9.098, 7.711], [3.588, 1.057, 13.221], [7.927, 3.803, 6.745], [9.126, 9.371, 14.267], [8.487, 1.21, 6.942], [8.777, 5.173, 15.03], [1.655, 1.944, 10.385], [0.017, 8.71, 9.117], [7.741, 4.816, 16.24], [3.513, 2.834, 6.151], [8.979, 9.957, 15.792], [9.089, 3.439, 10.58], [0.571, 7.324, 5.707], [4.574, 1.642, 6.524], [4.758, 7.742, 8.545], [6.19, 2.799, 11.814], [9.582, 1.938, 10.144], [6.113, 0.095, 9.744], [6.119, 1.706, 13.006], [0.358, 5.767, 6.146], [10.188, 4.047, 11.597], [0.627, 9.958, 10.107], [5.62, 6.753, 7.608], [9.351, 6.058, 8.671], [2.292, 5.069, 10.52], [8.943, 4.709, 9.521], [4.083, 9.208, 6.13], [4.858, 5.361, 9.958], [2.124, 7.625, 14.42], [9.804, 0.37, 7.364], [9.746, 7.356, 9.608], [4.896, 7.964, 5.406], [0.142, 5.61, 7.766], [4.504, 1.344, 8.129], [7.586, 8.959, 11.102], [5.67, 4.295, 12.265], [0.369, 1.413, 8.069], [4.37, 0.25, 5.707], [5.655, 5.699, 11.328], [9.456, 5.36, 5.41], [0.686, 7.952, 13.789], [3.315, 7.041, 8.712], [9.594, 7.856, 13.944], [6.096, 9.38, 10.79], [8.207, 6.273, 7.557], [3.06, 4.377, 6.465], [7.349, 2.369, 7.154], [1.342, 4.951, 16.216], [9.773, 5.011, 23.536], [6.276, 7.818, 23.591], [6.191, 0.727, 16.648], [1.026, 8.969, 23.16], [9.775, 10.261, 23.537], [8.024, 3.718, 23.165], [4.895, 6.553, 18.085], [1.025, 7.499, 21.77], [1.023, 4.975, 21.578], [2.774, 5.011, 23.532], [1.089, 0.742, 18.104], [1.062, 3.313, 17.582], [2.775, 1.135, 22.062], [9.543, 8.91, 19.473], [8.027, 8.968, 23.165], [6.272, 2.568, 23.592], [6.274, 1.132, 22.067], [1.024, 3.719, 23.16], [8.022, 2.248, 21.778], [9.483, 3.656, 19.051], [2.776, 6.385, 22.062], [8.083, 5.096, 19.46], [4.533, 10.224, 21.579], [6.53, 4.173, 18.491], [2.776, 7.821, 23.587], [4.53, 4.975, 21.58], [4.525, 3.719, 23.162], [4.313, 3.624, 17.594], [2.507, 5.449, 17.84], [1.15, 9.823, 19.5], [8.025, 7.498, 21.776], [2.696, 3.542, 19.602], [1.982, 6.995, 15.934], [8.024, 4.972, 21.582], [3.057, 7.526, 17.822], [1.567, 3.482, 11.564], [2.799, 2.082, 18.109], [4.527, 7.499, 21.774], [9.772, 1.133, 22.064], [9.865, 6.166, 19.943], [7.885, 6.841, 18.28], [2.556, 6.264, 13.597], [10.205, 4.447, 15.221], [8.024, 10.223, 21.582], [7.897, 10.245, 19.515], [6.274, 5.009, 23.539], [9.712, 0.912, 19.834], [6.256, 6.157, 20.034], [4.041, 8.912, 16.833], [1.023, 10.224, 21.578], [9.86, 1.877, 17.981], [9.778, 7.82, 23.588], [4.634, 10.116, 19.489], [4.528, 8.969, 23.162], [1.022, 2.248, 21.77], [1.073, 4.851, 19.311], [3.076, 8.86, 19.447], [6.249, 0.813, 20.057], [0.004, 5.833, 17.607], [6.276, 6.382, 22.066], [4.525, 2.25, 21.772], [9.774, 6.384, 22.063], [6.275, 10.259, 23.54], [2.776, 10.262, 23.53], [7.805, 1.108, 17.998], [2.773, 2.571, 23.586], [1.105, 8.098, 18.384], [4.295, 4.977, 19.319], [2.852, 0.852, 19.879], [9.775, 2.57, 23.589], [9.114, 6.796, 15.083], [2.577, 2.256, 14.302], [9.66, 8.797, 16.739], [7.407, 9.804, 16.122], [2.607, 1.597, 16.013], [9.722, 7.515, 18.099], [8.982, 7.202, 12.562], [5.134, 5.203, 15.134], [4.604, 0.879, 17.888], [5.187, -0.038, 14.864], [6.21, 2.536, 15.872], [2.782, 4.082, 15.082], [3.178, 8.79, 14.326], [1.058, 2.364, 13.341], [6.283, 7.237, 18.792], [8.08, 4.861, 13.625], [6.301, 8.889, 19.075], [8.201, 5.815, 12.529], [8.021, 7.617, 11.422], [4.096, 9.35, 15.384], [5.948, 4.185, 16.647], [2.751, 6.174, 19.998], [4.043, 5.149, 13.617]]}, "run_times": ["melt and quench of 2 cells with the learned potential PET-MAD, 64 runs (166 atoms): 3,505 to 8,430 s each on 4 vCPUs (AMD EPYC).", "r²SCAN relaxation, 128 runs (166 atoms): 115 to 928 s each on 16 vCPUs (AMD EPYC, Intel Xeon).", "HSE06 single point, 4 runs (166 atoms): 408 to 660 s each on 16 vCPUs (AMD EPYC, Intel Xeon)."]}